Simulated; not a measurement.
{"formula": "Sr2MnTaO6", "space_group": "P2_1/c", "property": "lattice thermal conductivity", "of": {"temperature_K": 300}, "method": {"name": "the phonons' Boltzmann equation with three-phonon, four-phonon and isotope scattering but none by spins, and wave-like tunnelling between branches, on forces from r²SCAN+U", "program": "The DFT code, phono3py 4.13 and FourPhonon 1.3, with our own scripts for the force constants", "known_error": "In our test of r²SCAN near 300 K on 44 crystals that are bonded in three dimensions, it lay typically 13% above single crystals' measured values and 50% above polycrystals', and one in ten was off by a factor of 2. None of those was a metal or a magnet, or held hydrogen."}, "notes": ["The crystal is taken as perfectly ordered, and any mixing of its elements on one kind of site, as in a solid solution, would usually lower the conductivity, and greatly if their masses differ widely.", "The conductivity is a mean over directions, for the perfect lattice as it is at 0 K, whether or not that survives to this temperature.", "The force constants were fitted to the forces in 36 randomly displaced supercells, with Born charges found by perturbation theory with PBEsol+U, on the crystal as relaxed in that, with a U of 3.9 eV on Mn.", "The strongest bonds set the cubic forces' share, which says little of a loosely held atom.", "The carriers' medians are weighted by the heat that each mode carries, and that of the free path needn't be the product of the other two. These medians follow whichever modes still carry the heat, so more scattering can raise them.", "Branches are counted from the lowest at each wavevector.", "The phonons' mesh has 405 wavevectors, and a listed mode's share of the heat is that of all its equivalent wavevectors together. The modes nearest Γ also stand for the longer waves that the mesh misses, so their shares, and those of the lowest frequencies, depend on the mesh.", "Tunnelling between branches is in the conductivity, and is left out of the shares of the heat and of the medians.", "An element's sites are numbered in the order in which the structure lists them.", "The heat capacity and the diffusivity too are the vibrations' alone.", "Wavevectors q are in the reciprocal axes of the conventional cell.", "The values leave out spin–orbit coupling.", "The remaining notes are on the crystal's structure and ground state.", "In our tests on oxides, the gap in r²SCAN with a U missed measured ones by 0.5 eV on average, and was about as often too wide as too narrow.", "r²SCAN+U can choose the wrong magnetic order, or give one to a crystal that really has none."], "caution": "The crystal's structure or ground state is in some doubt; see the notes after the results.", "values": {"conductivity_W_per_m_K": 3.4, "conductivity_by_axis_W_per_m_K": {"a": 3.4, "b": 3.7, "c": 3.2}, "isotopically_pure_conductivity_W_per_m_K": 3.4, "conductivity_in_100_nm_grains_W_per_m_K": 2.9, "conductivity_by_axis_within_one_100_nm_grain_W_per_m_K": {"a": 2.9, "b": 3.0, "c": 2.7}, "frequency_below_which_heat_is_carried_in_100_nm_grains_cm-1": {"50%": 87, "90%": 343}, "percent_of_heat_by_the_lowest_three_branches_in_100_nm_grains": 47, "lattice_thermal_diffusivity_mm2_per_s": 1.3, "isochoric_heat_capacity_MJ_per_m3_K": 2.66, "heat_carriers": {"median_free_path_nm": 13, "median_speed_km_per_s": 2.7, "median_lifetime_ps": 4.6, "percent_of_heat_capacity_that_carries_half_the_heat": 1.1}, "frequency_below_which_heat_is_carried_cm-1": {"50%": 68, "90%": 312}, "percent_of_heat_by_frequency_cm-1": {"0 to 50": 32, "50 to 100": 32, "100 to 150": 10, "150 to 200": 8, "200 to 250": 4, "250 to 300": 4, "300 to 350": 3, "350 to 400": 3, "over 400": 5}, "percent_of_heat_by_branch": {"1": 18, "2": 25, "3": 14, "4": 2, "5": 4, "6": 1, "7 to 60": 36}, "modes_that_carry_the_most_heat": [{"branch": 3, "at": "q = (0, 1/9, 1/5)", "equivalent_wavevectors": 4, "frequency_cm-1": 63, "speed_km_per_s": 5.8, "lifetime_ps": 9.5, "percent_of_heat": 2.9}, {"branch": 3, "at": "q = (0, 1/9, 0)", "equivalent_wavevectors": 2, "frequency_cm-1": 45, "speed_km_per_s": 6.3, "lifetime_ps": 13, "percent_of_heat": 2.6}, {"branch": 2, "at": "q = (0, 1/9, 0)", "equivalent_wavevectors": 2, "frequency_cm-1": 26, "speed_km_per_s": 3.8, "lifetime_ps": 35, "percent_of_heat": 2.4}, {"branch": 2, "at": "q = (0, 0, 1/5)", "equivalent_wavevectors": 2, "frequency_cm-1": 29, "speed_km_per_s": 3.5, "lifetime_ps": 32, "percent_of_heat": 2.2}, {"branch": 2, "at": "q = (1/9, 1/9, 0)", "equivalent_wavevectors": 4, "frequency_cm-1": 37, "speed_km_per_s": 3.3, "lifetime_ps": 21, "percent_of_heat": 2.0}, {"branch": 3, "at": "q = (1/9, 0, 0)", "equivalent_wavevectors": 2, "frequency_cm-1": 49, "speed_km_per_s": 5.8, "lifetime_ps": 10, "percent_of_heat": 1.9}, {"branch": 2, "at": "q = (1/9, 1/9, −1/5)", "equivalent_wavevectors": 4, "frequency_cm-1": 38, "speed_km_per_s": 3.5, "lifetime_ps": 17, "percent_of_heat": 1.9}, {"branch": 2, "at": "q = (0, 1/9, 1/5)", "equivalent_wavevectors": 4, "frequency_cm-1": 37, "speed_km_per_s": 3.4, "lifetime_ps": 18, "percent_of_heat": 1.9}], "heat_capacity_weighted_anharmonic_linewidth_percent_of_frequency": 2.8, "cubic_forces_at_classical_thermal_displacements_percent_of_harmonic": 14, "four_phonon_percent_of_heat_carrying_phonons_scattering": 10, "tunnelling_percent_of_conductivity": 18}, "structure": {"cell": {"a": 5.486, "b": 5.477, "c": 9.963, "beta": 123.06}, "sites": [["Sr", "4e", 0.2449, 0.0116, 0.7494], ["Mn", "2a", 0, 0, 0], ["Ta", "2d", 0.5, 0, 0.5], ["O", "4e", 0.1988, 0.2269, 0.4795], ["O", "4e", 0.2524, 0.7192, 0.4793], ["O", "4e", 0.3064, 0.0034, 0.2657]], "relaxed_in": "r²SCAN+U (U = 1.7 eV on Mn)", "starting_structure": "a calculated one from the Open Quantum Materials Database"}, "ground_state": {"method": "r²SCAN+U", "program": "dft", "energy_above_hull_meV_per_atom": 0, "magnetic_order": "antiferromagnetic"}, "notes_on_the_results": {"notes": ["The forces are those of the antiferromagnetic state that was calculated, at 0 K. Its spins or orbitals then have less symmetry than the crystal, so the fit averages the force constants over their domains, and misses the harmonic forces by 0.8%. Heat that the spins carry is left out, and so is their scattering of phonons. That scattering would lower the lattice's part, above all where the spins are disordered. In our test at 300 K, MnF₂, MnO and MnTe, and NiO and Fe₂O₃ with a U, came out at 0.7 to 1.4 times their measured conductivities, but Cr₂O₃ at 3.4 times.", "The conductivity would be 10% higher without four-phonon scattering, and 1% lower in the relaxation-time approximation.", "Our own correction for the longest sound waves, which phono3py's mesh samples poorly, gives 11% of the conductivity.", "The grains' walls are taken to scatter every phonon. The conductivity in grains includes 0.61 W/(m K) of tunnelling, which was calculated again with the walls' scattering added to the modes' widths. The values by axis within one grain include tunnelling.", "Tunnelling isn't calculated again for the mean values without four-phonon scattering and with one isotope of each element, but is held at 0.61 W/(m K).", "By the fitted force constants, the lowest optical mode at Γ is 73 cm⁻¹, with 83% of its kinetic energy on O (38% on O3 and 25% on O2) and 17% on Sr; and the lowest mode of the waves that double the cell, at q = (0, 0, 1/2), is 61 cm⁻¹, moving the atoms mostly along b, with 43% of its kinetic energy on Sr, 34% on Ta and 15% on O. A mode can be low because its atoms are heavy, so these shares needn't show which atom is held most loosely.", "A separate calculation of its harmonic spectrum, by frozen waves, found no imaginary mode at its own wavevectors.", "The remaining notes are on the crystal's structure and ground state.", "In rougher runs, whose k-points may differ, another magnetic order lies only 1.4 meV per Mn above the one that is given, and has a gap in r²SCAN+U that is about 0.8 eV wider."]}, "run_times": {"this_property": ["Drawing of randomly displaced supercells: 3 s on 4 vCPUs (AMD EPYC).", "r²SCAN+U single point, 40 runs (spin-polarised): from 46 s (120 atoms, 4 k-points) to 4.4 min (200 atoms, 2×2×2 k-mesh) on 16 vCPUs, summing to 83 min.", "PBEsol+U single point, 3 runs (40 atoms, spin-polarised): from 15 s (24 k-points) to 50 s (90 k-points) on 16 vCPUs (AMD EPYC), summing to 85 s.", "PBEsol+U search for the lowest filling of the orbitals (40 atoms, 8 k-points, spin-polarised, light settings): 25 s on 4 vCPUs (AMD EPYC).", "PBEsol+U relaxation (40 atoms, 24 k-points, spin-polarised, 7 steps): 27 s on 16 vCPUs (AMD EPYC).", "PBEsol+U single point with band energies, 3 runs (40 atoms, 90 k-points, spin-polarised): from 40 s (bands at 15 k-points) to 2.1 min (bands at 155 k-points) on 16 vCPUs (AMD EPYC), summing to 3.7 min.", "PBEsol+U DFPT permittivity and Born charges with their ground state (40 atoms, 48 k-points, further k-points of its own for the field's response, spin-polarised): 4.4 min on 16 vCPUs (AMD EPYC).", "phono3py and FourPhonon, phonon Boltzmann transport with three-phonon scattering and randomly sampled four-phonon processes, after a fit of force constants to given forces (20 atoms, 405 three-phonon q-points): 8.9 min on 16 vCPUs (AMD EPYC).", "Together these used 27 vCPU-hours."]}}